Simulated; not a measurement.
{"formula": "(H3O)Zr2(PO4)3", "space_group": "C2", "property": "Bader charges", "method": {"name": "r²SCAN, with Bader's analysis of the density", "program": "our DFT code", "known_error": "In our tests on over 100 crystals, our DFT code's and VASP's mean charges of an element differed by 0.01 e in the median, and by about 0.3 e at most, in perchlorates, where our DFT code's match a calculation with all the electrons."}, "notes": ["Sites are numbered by element in the order of the structure's list, and are given only where an element's atoms differ by 0.05 e or more.", "A Bader charge is not an oxidation state: in a salt it's usually smaller, and in an alloy it also counts how the atoms share the space.", "Our own script averages the atoms' charges, and gives any maximum of the density on a bond between two like atoms of a non-metal or metalloid to those atoms.", "The remaining notes are on the crystal's structure and ground state.", "The gap in r²SCAN is typically 20 to 30% too narrow, by our tests."], "values": {"mean_charges_e": {"Zr": 2.83, "H": 0.68, "P": 3.91, "O": -1.49}, "charges_of_unlike_sites_e": {"O1": -1.52, "O2": -1.5, "O3": -1.52, "O4": -1.52, "O5": -1.52, "O6": -1.52, "O7": -1.51, "O8": -1.51, "O9": -1.52, "O10": -1.51, "O11": -1.24, "O12": -1.52, "O13": -1.5}, "mean_basin_volumes_Å3": {"Zr": 10.0, "H": 1.7, "P": 2.8, "O": 17.0}}, "structure": {"cell": {"a": 15.258, "b": 8.802, "c": 9.42, "beta": 123.02}, "sites": [["Zr", "4c", 0.0976, 0, 0.3038], ["Zr", "4c", 0.1024, 0.5018, 0.8054], ["H", "4c", 0.1819, 0.4255, 0.1539], ["H", "4c", 0.2099, 0.8874, 0.6398], ["H", "4c", 0.2289, 0.0559, 0.7281], ["P", "2a", 0, 0.2901, 0], ["P", "2b", 0, 0.2096, 0.5], ["P", "4c", 0.1421, 0.8552, 0.0017], ["P", "4c", 0.1426, 0.6376, 0.4965], ["O", "4c", 0.0542, 0.5702, 0.3306], ["O", "4c", 0.0553, 0.9317, 0.838], ["O", "4c", 0.0631, 0.1941, 0.1597], ["O", "4c", 0.0634, 0.3088, 0.6582], ["O", "4c", 0.0749, 0.1096, 0.479], ["O", "4c", 0.0782, 0.3906, 0.9867], ["O", "4c", 0.1221, 0.8761, 0.1434], ["O", "4c", 0.1238, 0.6185, 0.6393], ["O", "4c", 0.1458, 0.6856, 0.9695], ["O", "4c", 0.1493, 0.8116, 0.4752], ["O", "4c", 0.2426, 0.9484, 0.7519], ["O", "4c", 0.2467, 0.5661, 0.5469], ["O", "4c", 0.2468, 0.9291, 0.0576]], "relaxed_in": "r²SCAN", "starting_structure": "a calculated one from the Materials Project"}, "ground_state": {"method": "r²SCAN", "program": "our DFT code", "energy_above_hull_meV_per_atom": 2, "magnetic_order": "none"}, "notes_on_the_results": {"notes": ["The basins leave out 4% of the cell, where the density is under 0.001 electrons per bohr³.", "The remaining notes are on the crystal's structure and ground state.", "The crystal's relaxation began in space group P1 with 42 atoms in the primitive cell, and ended within 0.03 Å of the higher symmetry of space group C2."]}, "run_times": {"this_property": ["Our DFT code, r²SCAN single point with Bader charges (42 atoms, 100 k-points): 60 s on 16 vCPUs (Intel Xeon)."]}}